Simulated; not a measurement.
{"formula": "HfFe3Ge2", "space_group": "P6_3/mmc", "property": "magnetic moments under pressure", "method": {"name": "r²SCAN, from cells of slightly less and more volume with the shape and atoms relaxed, at 0 K", "program": "dft", "known_error": "In our tests of r²SCAN on three strongly magnetic metals, the net moment's fall with pressure was within 12% of the measured one in two of them, but three times too small in YFe₂, and in 29 crystals whose d ln m/d ln V was 1 or more, another meta-GGA found no magnetic order in half, and typically differed by a factor of two in the rest."}, "notes": ["The values leave out spin–orbit coupling.", "The remaining notes are on the crystal's structure and ground state.", "r²SCAN puts the magnetic metals Cr, Fe and Co too low in energy beside many of their compounds, so one that has been made can seem unstable, most of all where that element is among its competing phases.", "r²SCAN can give a metal moments that are too large, or that the real one lacks, and can choose the wrong order."], "values": {"log_moment_slope_with_log_volume": 1.16, "hydrostatic_bulk_modulus_GPa": 137}, "structure": {"cell": {"a": 3.996, "c": 12.437}, "sites": [["Hf", "2b", 0, 0, 0.25], ["Fe", "2a", 0, 0, 0], ["Fe", "4f", "1/3", "2/3", 0.0764], ["Ge", "4f", "1/3", "2/3", 0.6226]], "relaxed_in": "r²SCAN", "starting_structure": "a calculated one from the Alexandria database"}, "ground_state": {"method": "r²SCAN", "program": "dft", "energy_above_hull_meV_per_atom": 72, "magnetic_order": "antiferromagnetic"}, "notes_on_the_results": {"notes": ["With 2% less and more volume (steps of 0.02 in ln V), and the shape and atoms relaxed, in the same magnetic order, the pressure changes by +2.86 and −2.61 GPa, which is a bulk modulus of 137 GPa. Each 1% of volume changes a by 0.27% and c by 0.46%.", "The integral of the spin density's size, which is 1.34 μB per atom, changes by −2.37% when squeezed and by +2.27% when stretched, so d ln m/d ln V is 1.16."]}, "run_times": {"this_property": ["r²SCAN relaxation in a fixed cell, 5 runs (12 atoms, 588 k-points, spin-polarised): from 22 s (4 steps) to 59 s (3 steps) on 16 vCPUs, summing to 3.8 min."]}}